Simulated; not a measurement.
{"formula": "NbP2S8", "space_group": "P-4n2", "property": "refractive index and optical absorption", "method": {"name": "r²SCAN by independent particles, moved to HSE06's gap, without excitons, local fields, phonons or spin–orbit coupling", "program": "dft", "known_error": "In our tests on 54 crystals with direct gaps over 1.2 eV, it missed the refractive index measured below the gap by 3% on average, while Abbe numbers were about a quarter too high, and absorption near the edge was often only half the measured."}, "notes": ["The onsets share the error of HSE06's gap. In our tests on 150 semiconductors to which it gave 1 to 4 eV, HSE06 missed the measured gap by 0.3 eV on average, and was up to about 1 eV too narrow in ionic ones.", "The remaining notes are on the crystal's structure and ground state.", "The gap in r²SCAN is typically 20 to 30% too narrow, by our tests."], "caution": "The crystal's structure or ground state is in some doubt; see the notes after the results.", "structure": {"cell": {"a": 12.155, "c": 7.579}, "sites": [["Nb", "4f", 0.0832, 0.4168, 0.25], ["P", "8i", 0.075, 0.1737, 0.0746], ["S", "8i", 0.0095, 0.7762, 0.2863], ["S", "8i", 0.0214, 0.8537, 0.8456], ["S", "8i", 0.0582, 0.5591, 0.4868], ["S", "8i", 0.1843, 0.2874, 0.0089]], "relaxed_in": "r²SCAN", "starting_structure": "a measured one from the Crystallography Open Database"}, "values": {"refractive_index_at_long_wavelengths": 2.35, "electronic_permittivity": 5.51, "refractive_index_at_589_nm": 2.5, "refractive_index_at_589_nm_by_polarisation": {"across c": 2.59, "along c": 2.33}, "birefringence_at_long_wavelengths": 0.178, "birefringence_at_589_nm": 0.255, "abbe_number": null, "onset_of_direct_absorption_at_1_per_μm_eV": 2.64, "onset_above_band_gap_eV": 0.18, "onset_of_direct_absorption_at_10_per_μm_eV": 3.55, "direct_absorption_at_589_nm_per_μm": 0, "efficiency_of_an_ideal_solar_cell_0.5_μm_thick_by_direct_absorption_percent": 9.6}, "ground_state": {"method": "r²SCAN", "program": "dft", "energy_above_hull_meV_per_atom": 0, "magnetic_order": "none"}, "notes_on_the_results": {"notes": ["Every transition is moved up by 0.68 eV, which makes the least direct gap 2.49 eV, as in HSE06. The band gap in HSE06 is 2.47 eV, and without phonons nothing is absorbed between the two.", "The transition across r²SCAN's least direct gap, at A, is weak: its Kane energy 2|p|²/m is 0.01 eV, as a mean over polarisations (0.02 across c and 0.00 along c). That is summed over the 2 transitions within about 0.03 eV of the lowest. The first transition at that point whose mean Kane energy is 1 eV or more lies 1.25 eV higher.", "Some polarisation reaches 1 per μm at 2.61 eV, and at 3.36 eV all of them do, a spread of 0.75 eV. By axis, it is first reached at 2.61 eV across c and 3.36 eV along c. In between, the strongest absorption falls back to 1.8 per μm, at 3.22 eV.", "Up to 9 eV, the mean ε₂, smoothed, has peaks of 0.86 at 2.9 eV, 7.2 at 5.9 eV and 6.2 at 7.5 eV.", "The mean index rises by 0.1835 from 656 to 486 nm, for an Abbe number of 8.2, which doesn't count, since the crystal absorbs at or near those wavelengths.", "Sunlight (AM1.5G) offers 6.6 mA/cm² above the band gap of 2.47 eV, of which a film 500 nm thick on a mirror, with no reflection at its front, absorbs 4.8. With only the radiative loss of a perfect absorber with that gap, a film's efficiency would be 9.6%.", "The remaining notes are on the crystal's structure and ground state.", "Its volume ends 7% larger than in the measured structure from which it began, which is beyond the usual error."]}, "run_times": {"this_property": ["HSE06 single point with band energies (44 atoms, 4 k-points, bands at 4 k-points): 52 s on 32 vCPUs (AMD EPYC).", "r²SCAN single point with independent-particle optics, 2 runs (44 atoms, 16 k-points): 33 s (1 k-point for the optics, 96 empty bands) and 14 min (222 empty bands) on 16 vCPUs (AMD EPYC).", "Together these used 4.3 vCPU-hours."]}}